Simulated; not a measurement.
{"fragment": "SiCl", "formula": "SiCl", "face": "ScSi(010)", "about": "Part of a network of reactions for the thermal atomic layer deposition of ScSi on itself. The slab was cut from the crystal at rev-vdW-DF2's lattice (a = 3.975, b = 9.870, c = 3.658 Å), and is 7.6 Å thick, with its lowest 50% of atoms held and Sc and Si outermost. In rev-vdW-DF2 it had the lowest surface energy of 26 endings of 9 low-index faces that aren't polar, each in its smallest cell, at chemical potentials midway between those of the film's equilibria with its two neighbouring solids. In rev-vdW-DF2's tests of this slab with Cl, CO and an adatom, a finer k-mesh than the energies' moved an energy of adsorption by up to 0.01 eV (0.6%), a wider cell (where the site was the same) by 0.007 eV (0.3%), and more held layers by 0.02 eV (1.1%), where the percentages are of those energies' mean size. Its low work function can bring the program's warning of density in the vacuum, but 7.5 Å more vacuum moved the energies of HN(CH₃)₂, CH₃ and Br by at most 0.001 eV (0.1% of their binding).", "method": "Plane-wave PAW DFT. rev-vdW-DF2 made the structures and vibrations, from starts that learned potentials proposed, and r²SCAN+rVV10, optB88-vdW and RPBE are single points on those structures. optB88-vdW is close kin to rev-vdW-DF2, so their agreement shows little, and RPBE has no dispersion, so it binds large fragments too weakly. A star marks what is adsorbed. Each fragment is alone in its cell on a clean face, where a film that grows is crowded and rough. Energies are electronic, with no zero-point energy unless they say so. The slab is Sc32Si32, with its lowest 32 atoms held, in a cell of 1.16 nm² by 25 Å, with a dipole correction. Its k-mesh is 2×2 shifted for structures and 3×3 for energies, which are extrapolated from a Gaussian smearing of 0.2 eV. Each energy had a search for lower electronic states. rev-vdW-DF2's also tested for a magnet, and the other methods have spin only where it found one. Free molecules and solids were relaxed in rev-vdW-DF2 too, in cells and meshes of their own, and each method has one cutoff for them and the slab. Atoms count as bonded within 1.22 times the sum of their covalent radii plus 0.1 Å, and hollows of different stacking aren't told apart. Wavenumbers are with the slab held still, so by the reduced mass the stretch of a bond to one of its atoms is too low, by up to about half where that atom is much the lighter.", "search": "The learned potential PET-MAD relaxed 40 starts, which were made by docking it at random sites. It then tried 16 changes to the lowest. Another learned potential relaxed 48 more starts. DFT relaxed 1 of the proposed structures.", "known_errors": ["Against 9 binding energies of H, O and small molecules on Ru, Rh and Ir, derived from measurements, the mean absolute error was 0.33 eV (29% of the mean size) in rev-vdW-DF2, 0.49 (43%) in r²SCAN+rVV10, 0.33 (29%) in optB88-vdW and 0.29 (25%) in RPBE. In rev-vdW-DF2, all of them were too strong. RPBE's error is mostly that of NH₃ and two alkanes, which it binds too weakly or not at all. In rev-vdW-DF2, 7 differences between them of over 0.2 eV (0.61 on average) were 25% off, and 100% had the right sign. So rev-vdW-DF2 missed our pass mark (0.2 eV and 25%, with differences under 50% off and 85% right in sign). Trends between faces are barely tested. No measured case had a halogen, a precursor or a large ligand, or was on Mo or a compound.", "A random 75 early fragments were searched again, about three times as hard and from another seed. In rev-vdW-DF2 that found a state over 0.1 eV lower (3% of a mean formation energy) in 6 of them, by at most 0.8 eV. The larger ones among them had had about 50 to 65 starts on PET-MAD, where later ones have 112."], "first_starts_that_became_something_else_on_PET-MAD": {"Cl* + Si*": 39}, "formation_energy_eV": {"reaction": "SiH4(g) + HCl(g) → SiCl* + 2.5 H2(g)", "rev-vdW-DF2": -2.02, "r²SCAN+rVV10": -1.97, "optB88-vdW": -2.06, "RPBE": -1.46, "range": "0.60 eV, 32% of their mean size (0.09 eV without RPBE)", "signs": "agree"}, "in_rev-vdW-DF2": {"bonded": "Si to 2 Sc and 1 Si; Cl to 2 Sc", "bonds_to_the_slab_Å": {"Si1–Si(s)": [2.34], "Si1–Sc(s)": [2.71, 2.71], "Cl2–Sc(s)": [2.71, 2.71]}, "bader_charge_e": -1.31, "bader_charges_e": {"Si1": -0.55, "Cl2": -0.75}, "work_function_eV": {"clean": 2.93, "with_it": 3.74}, "d_band_centre_of_the_bonded_atoms_when_clean_eV": 1.38, "largest_move_of_a_slab_atom_Å": 0.28, "wavenumbers_cm-1": "73 76 123 182 231 294", "structure_Å": "Si1 0.00 0.00 1.57; Cl2 -1.87 -2.02 2.21; Si(s) -0.45 -0.48 -0.67; Sc(s) 2.19 -0.54 0.07; Sc(s) -0.72 2.14 0.08; Sc(s) -3.01 -0.59 0.20; Sc(s) -0.34 -3.04 0.21"}, "run_times": ["a search for a fragment's poses with the learned potential PET-MAD (66 atoms): 267 s on 16 vCPUs (Intel Xeon).", "relaxations with a learned potential, and not DFT (66 atoms): 11 s on one shared H100.", "rev-vdW-DF2 relaxation of a slab, 2 runs (64 to 66 atoms): 66 to 219 s each on 16 vCPUs (AMD EPYC, Intel Xeon).", "rev-vdW-DF2 single point on a slab, with a search for lower electronic states, 3 runs (64 to 66 atoms): 26 to 277 s each on 16 vCPUs (AMD EPYC, Intel Xeon).", "r²SCAN+rVV10 single point on a slab, with a search for lower electronic states, 2 runs (64 to 66 atoms): 99 to 154 s each on 16 vCPUs (AMD EPYC).", "optB88-vdW single point on a slab, with a search for lower electronic states, 2 runs (64 to 66 atoms): 34 to 55 s each on 16 vCPUs (AMD EPYC, Intel Xeon).", "RPBE single point on a slab, with a search for lower electronic states, 2 runs (64 to 66 atoms): 48 to 57 s each on 16 vCPUs (Intel Xeon).", "rev-vdW-DF2 force constants of an adsorbate by finite differences in the DFT code (66 atoms): 143 s on 16 vCPUs (AMD EPYC)."]}